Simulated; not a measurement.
{"formula": "Ba2NiPtO6", "space_group": "P-3m1", "property": "Seebeck coefficient against doping and temperature", "of": {"carriers": "holes"}, "method": {"name": "Boltzmann equation at a constant relaxation time, on r²SCAN+U's bands with spin–orbit coupling", "program": "The DFT code and BoltzTraP2 26.3.1", "known_error": "In our only tests with gaps over 1 eV in r²SCAN, on three oxides and TiCoSb, whose gaps reach 2.2 eV, it fell short of all 14 measured coefficients, typically by a third."}, "notes": ["BoltzTraP2 interpolated the bands from 57 k-points that symmetry leaves distinct, and misses further points near the edges by about 1 meV.", "Each mass is that of one parabolic band with as many holes and the same conductivity or Seebeck coefficient. Those are of the holes alone, and count the undoped crystal's own among them.", "The values without an axis are for grains of all orientations side by side.", "While one sign of carrier conducts, the coefficient depends on how the relaxation time changes with energy, and not on its length. The second set of values has scattering in proportion to the density of states, which in doped crystals missed measurements by more, nearly always falling short, and sometimes had the wrong sign.", "Doping only moves the Fermi level in the static crystal's bands, which is crude at 10²¹ per cm³. Phonon drag and polarons are left out, and whether the crystal can be so doped or so heated isn't calculated.", "The remaining notes are on the crystal's structure and ground state.", "In a compound of low-spin Fe, Co or Ni without moments, the gap in r²SCAN+U can be too wide as well as too narrow.", "With spin–orbit coupling a gap in r²SCAN+U is usually too narrow, so it needn't be nearer the real one than the gap without."], "caution": "Some of these results are doubtful; see the notes after them.", "values": {"net_doping_per_cm3": [1e+18, 1e+19, 1e+20, 1e+21], "seebeck_coefficient_microvolt_per_K": {"300 K": [764, 565, 369, 186], "600 K": [817, 620, 421, 222], "900 K": [-332, 568, 447, 248]}, "seebeck_coefficient_with_scattering_by_density_of_states_microvolt_per_K": {"300 K": [664, 466, 271, 105], "600 K": [814, 618, 422, 241], "900 K": [-464, 571, 504, 316]}, "seebeck_coefficient_by_axis_microvolt_per_K": {"a": {"300 K": [757, 559, 363, 184], "600 K": [819, 621, 423, 224], "900 K": [-302, 576, 450, 252]}, "c": {"300 K": [776, 578, 380, 189], "600 K": [815, 618, 419, 218], "900 K": [-382, 554, 441, 241]}}, "conductivity_over_relaxation_time_1e18_per_ohm_m_s": {"300 K": [0.0029, 0.029, 0.29, 2.6], "600 K": [0.0017, 0.017, 0.17, 1.6], "900 K": [0.006, 0.013, 0.13, 1.2]}, "conductivity_over_relaxation_time_by_axis_1e18_per_ohm_m_s": {"a": {"300 K": [0.0029, 0.029, 0.28, 2.5], "600 K": [0.0017, 0.017, 0.17, 1.5], "900 K": [0.0057, 0.013, 0.12, 1.2]}, "c": {"300 K": [0.003, 0.03, 0.3, 2.8], "600 K": [0.0018, 0.018, 0.18, 1.7], "900 K": [0.0068, 0.014, 0.13, 1.2]}}, "undoped_seebeck_coefficient_microvolt_per_K": {"600 K": -818, "900 K": -586}, "undoped_seebeck_coefficient_with_scattering_by_density_of_states_microvolt_per_K": {"600 K": -971, "900 K": -631}, "undoped_seebeck_coefficient_by_axis_microvolt_per_K": {"a": {"600 K": -809, "900 K": -565}, "c": {"600 K": -834, "900 K": -619}}, "undoped_conductivity_over_relaxation_time_1e18_per_ohm_m_s": {"600 K": 0.00011, "900 K": 0.0083}, "undoped_conductivity_over_relaxation_time_by_axis_1e18_per_ohm_m_s": {"a": {"600 K": 0.0001, "900 K": 0.0077}, "c": {"600 K": 0.00012, "900 K": 0.0095}}, "undoped_carriers_of_each_sign_per_cm3": {"600 K": 9000000000000000.0, "900 K": 8.6e+17}, "fermi_level_below_the_valence_band_top_eV": {"300 K": [-0.16, -0.1, -0.04, 0.02], "600 K": [-0.4, -0.28, -0.16, -0.03], "900 K": [-0.61, -0.46, -0.28, -0.1]}, "conductivity_mass_in_electron_masses": {"300 K": [9.6, 9.6, 9.7, 11], "600 K": [16, 16, 16, 18], "900 K": [22, 22, 22, 24]}, "seebeck_mass_in_electron_masses": {"300 K": [8.1, 8.1, 8.2, 8.5], "600 K": [6.2, 6.2, 6.1, 5.8], "900 K": [5.1, 5.1, 5.0, 4.8]}, "highest_power_factor_over_relaxation_time_1e10_W_per_m_K2_s": {"300 K": 8.9, "600 K": 7.8, "900 K": 7.3}, "doping_at_that_power_factor_per_cm3": {"300 K": 1e+21, "600 K": 1e+21, "900 K": 1e+21}, "seebeck_coefficient_at_that_power_factor_microvolt_per_K": {"300 K": 186, "600 K": 222, "900 K": 248}, "gap_of_these_bands_eV": 1.22}, "structure": {"cell": {"a": 5.672, "c": 5.134}, "sites": [["Ba", "2d", "1/3", "2/3", 0.2148], ["Ni", "1a", 0, 0, 0], ["Pt", "1b", 0, 0, 0.5], ["O", "6i", 0.1495, 0.8505, 0.7703]], "relaxed_in": "r²SCAN+U (U = 2.4 eV on Ni)", "starting_structure": "a calculated one from the Alexandria database"}, "ground_state": {"method": "r²SCAN+U", "program": "dft", "energy_above_hull_meV_per_atom": 14, "magnetic_order": "none"}, "notes_on_the_results": {"notes": ["The undoped crystal's own electrons and holes change the coefficient by 10 μV/K or more up to 10¹⁹ per cm³ at 900 K, and the second set's often at heavier doping and lower temperature too. Those values, of which some even have their sign reversed, hang on the gap, and on giving electrons and holes the same relaxation time. HSE06 gives these bands a gap of 2.47 eV.", "The holes are so heavy that they may hop rather than move in bands, which the calculation assumes.", "The bands have a gap of 1.22 eV, against a gap of 1.33 eV without spin–orbit coupling.", "Within 0.3 eV of their top, the valence bands have maxima at Γ (one valley), at H (one valley, 0.08 eV lower) and at Γ (one valley, 0.19 eV lower). Valleys with a barrier of under 15 meV between them count as one.", "The undoped values hang on the gap, and the coefficient above all on the assumption that electrons and holes have the same relaxation time. At 600 K they hold only for a perfect crystal, since a real one's defects can outnumber so few carriers. At 600 K the coefficient can be tens of μV/K off, since the sums count no state over 18 kT from the Fermi level. At 300 K the gap is too wide for the sums to give them.", "The highest power factor is sought among the dopings of 10¹⁷ to 10²¹ per cm³ that give the coefficient the carriers' own sign, and leave the Fermi level within 0.5 eV of the gap. At 300, 600 and 900 K it is still rising at one of those limits."]}, "run_times": {"this_property": ["r²SCAN+U+SOC single point with band energies, 2 runs (10 atoms, 80 k-points): 6 s (bands at 46 k-points) and 14 s (bands at 51 k-points) on 16 vCPUs.", "BoltzTraP2, band interpolation and Boltzmann transport (10 atoms, 8 bands, 57 irreducible k-points): 5 s on 4 vCPUs (AMD EPYC).", "BoltzTraP2, band interpolation and search for valleys (10 atoms, 8 bands, 57 irreducible k-points): 2 s on 4 vCPUs (AMD EPYC).", "Together these used 5.8 vCPU-minutes."]}}